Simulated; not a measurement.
{"series": "Ions by the loss of CF3 from unsaturated hydrofluorocarbons with four or five carbons, in the gas", "what_changes": "the molecule", "about": "These values are gathered from the members' own records, and the series may have further members that aren't given here. A pair of members is compared in the methods that have both. The methods disagree on it if two put it in opposite orders, each by more than any stated margin, and it's otherwise too close to tell if one is within that margin. Signs are counted likewise. A percentage is null where the mean size is within the margin. Agreement between methods doesn't show that they're right.", "quantities": [{"quantity": "the threshold at 0 K of dissociative attachment, with the electron on what is lost, in eV", "methods_and_checks": ["A threshold is the least energy that an electron has to bring for the parts at rest, with no barrier or resonance calculated, and a negative one means that the step gives out energy. Single points in PySCF, in a triple-zeta basis with diffuse functions (quadruple zeta for CCSD(T)), on ωB97X-D3(BJ) structures, with a shared spin–orbit shift and, unless the value is vertical, zero-point energy. A member may never have been made. Each ion has the lowest form that any start reached. Other isomers weren't searched for, and may lie lower. Thresholds of attachment aren't checked against measurements."], "members": [{"member": "e⁻ + C2F5CH=CH2 → CH2CHCF2 + CF3⁻", "ωB97M-V": 1.77, "PBE0-D3(BJ)": 1.74, "r²SCAN-D4": 1.59, "B2GP-PLYP-D3(BJ)": 1.85, "CCSD(T)": 1.92}, {"member": "e⁻ + CF3CH=CHCF3 → CF3CHCH + CF3⁻", "ωB97M-V": 2.88, "PBE0-D3(BJ)": 2.99, "r²SCAN-D4": 2.79, "B2GP-PLYP-D3(BJ)": 2.93, "CCSD(T)": 2.91}, {"member": "e⁻ + (CF3)2C=CH2 → CF3CCH2 + CF3⁻", "ωB97M-V": 2.78, "PBE0-D3(BJ)": 2.83, "r²SCAN-D4": 2.65, "B2GP-PLYP-D3(BJ)": 2.8, "CCSD(T)": 2.81}], "agreement": {"margin": 0.05, "all methods": {"on_each_member's_sign": {"agree": 3, "disagree": 0}, "on_each_pair's_order": {"agree": 3, "disagree": 0}}, "PBE0-D3(BJ) against ωB97M-V": {"on_each_member's_sign": {"agree": 3, "disagree": 0}, "on_each_pair's_order": {"agree": 3, "disagree": 0}, "mean_difference": 0.0433, "mean_absolute_difference_as_percent_of_the_mean_size": 2.6, "mean_absolute_difference_in_changes_between_members_as_percent_of_their_mean_size": 12.6}, "r²SCAN-D4 against ωB97M-V": {"on_each_member's_sign": {"agree": 3, "disagree": 0}, "on_each_pair's_order": {"agree": 3, "disagree": 0}, "mean_difference": -0.133, "mean_absolute_difference_as_percent_of_the_mean_size": 5.4, "mean_absolute_difference_in_changes_between_members_as_percent_of_their_mean_size": 8.1}, "B2GP-PLYP-D3(BJ) against ωB97M-V": {"on_each_member's_sign": {"agree": 3, "disagree": 0}, "on_each_pair's_order": {"agree": 3, "disagree": 0}, "mean_difference": 0.05, "mean_absolute_difference_as_percent_of_the_mean_size": 2.0, "mean_absolute_difference_in_changes_between_members_as_percent_of_their_mean_size": 5.4}, "CCSD(T) against ωB97M-V": {"on_each_member's_sign": {"agree": 3, "disagree": 0}, "on_each_pair's_order": {"agree": 3, "disagree": 0}, "mean_difference": 0.07, "mean_absolute_difference_as_percent_of_the_mean_size": 2.8, "mean_absolute_difference_in_changes_between_members_as_percent_of_their_mean_size": 10.8}}}, {"quantity": "the threshold at 0 K of dissociative ionisation, in eV", "methods_and_checks": ["A threshold is the least energy that an electron has to bring for the parts at rest, with no barrier or resonance calculated, and a negative one means that the step gives out energy. Single points in PySCF, in a triple-zeta basis with diffuse functions (quadruple zeta for CCSD(T)), on ωB97X-D3(BJ) structures, with a shared spin–orbit shift and, unless the value is vertical, zero-point energy. A member may never have been made. Each ion has the lowest form that any start reached. Other isomers weren't searched for, and may lie lower. The check that follows covers only the members that are marked as within it. On 16 measured thresholds of dissociative ionisation (of halomethanes, three hydrides and three carbonyls), ωB97M-V is off by a mean of 0.25 eV (2.1%), which passes the limit of 3% that was set beforehand, as do its trends."], "members": [{"member": "e⁻ + C2F5CH=CH2 → CH2CHCF2⁺ + CF3 + 2 e⁻", "note": "It's within the check.", "ωB97M-V": 11.25, "PBE0-D3(BJ)": 11.03, "r²SCAN-D4": 10.93, "B2GP-PLYP-D3(BJ)": 11.13, "CCSD(T)": 11.4}, {"member": "e⁻ + CF3CH=CHCF3 → CF3CHCH⁺ + CF3 + 2 e⁻", "note": "It's within the check.", "ωB97M-V": 13.85, "PBE0-D3(BJ)": 13.8, "r²SCAN-D4": 13.6, "B2GP-PLYP-D3(BJ)": 13.85, "CCSD(T)": 13.98}, {"member": "e⁻ + (CF3)2C=CH2 → CF3CCH2⁺ + CF3 + 2 e⁻", "note": "It's within the check.", "ωB97M-V": 13.72, "PBE0-D3(BJ)": 13.61, "r²SCAN-D4": 13.46, "B2GP-PLYP-D3(BJ)": 13.71, "CCSD(T)": 13.88}], "agreement": {"margin": 0.05, "all methods": {"on_each_member's_sign": {"agree": 3, "disagree": 0}, "on_each_pair's_order": {"agree": 3, "disagree": 0}}, "PBE0-D3(BJ) against ωB97M-V": {"on_each_member's_sign": {"agree": 3, "disagree": 0}, "on_each_pair's_order": {"agree": 3, "disagree": 0}, "mean_difference": -0.127, "mean_absolute_difference_as_percent_of_the_mean_size": 1.0, "mean_absolute_difference_in_changes_between_members_as_percent_of_their_mean_size": 6.5}, "r²SCAN-D4 against ωB97M-V": {"on_each_member's_sign": {"agree": 3, "disagree": 0}, "on_each_pair's_order": {"agree": 3, "disagree": 0}, "mean_difference": -0.277, "mean_absolute_difference_as_percent_of_the_mean_size": 2.1, "mean_absolute_difference_in_changes_between_members_as_percent_of_their_mean_size": 2.7}, "B2GP-PLYP-D3(BJ) against ωB97M-V": {"on_each_member's_sign": {"agree": 3, "disagree": 0}, "on_each_pair's_order": {"agree": 3, "disagree": 0}, "mean_difference": -0.0433, "mean_absolute_difference_as_percent_of_the_mean_size": 0.3, "mean_absolute_difference_in_changes_between_members_as_percent_of_their_mean_size": 4.6}, "CCSD(T) against ωB97M-V": {"on_each_member's_sign": {"agree": 3, "disagree": 0}, "on_each_pair's_order": {"agree": 3, "disagree": 0}, "mean_difference": 0.147, "mean_absolute_difference_as_percent_of_the_mean_size": 1.1, "mean_absolute_difference_in_changes_between_members_as_percent_of_their_mean_size": 1.2}}}, {"quantity": "the threshold at 0 K of dissociative attachment, with the electron on what remains, in eV", "methods_and_checks": ["A threshold is the least energy that an electron has to bring for the parts at rest, with no barrier or resonance calculated, and a negative one means that the step gives out energy. Single points in PySCF, in a triple-zeta basis with diffuse functions (quadruple zeta for CCSD(T)), on ωB97X-D3(BJ) structures, with a shared spin–orbit shift and, unless the value is vertical, zero-point energy. A member may never have been made. Each ion has the lowest form that any start reached. Other isomers weren't searched for, and may lie lower. Thresholds of attachment aren't checked against measurements."], "members": [{"member": "e⁻ + C2F5CH=CH2 → CH2CHCF2⁻ + CF3", "ωB97M-V": 2.94, "PBE0-D3(BJ)": 2.78, "r²SCAN-D4": 2.63, "B2GP-PLYP-D3(BJ)": 2.85, "CCSD(T)": 2.98}, {"member": "e⁻ + CF3CH=CHCF3 → CF3CHCH⁻ + CF3", "ωB97M-V": 3.05, "PBE0-D3(BJ)": 3.03, "r²SCAN-D4": 2.88, "B2GP-PLYP-D3(BJ)": 3.02, "CCSD(T)": 3.07}, {"member": "e⁻ + (CF3)2C=CH2 → CF3CCH2⁻ + CF3", "ωB97M-V": 2.65, "PBE0-D3(BJ)": 2.59, "r²SCAN-D4": 2.44, "B2GP-PLYP-D3(BJ)": 2.59, "CCSD(T)": 2.66}], "agreement": {"margin": 0.05, "all methods": {"on_each_member's_sign": {"agree": 3, "disagree": 0}, "on_each_pair's_order": {"agree": 3, "disagree": 0}}, "PBE0-D3(BJ) against ωB97M-V": {"on_each_member's_sign": {"agree": 3, "disagree": 0}, "on_each_pair's_order": {"agree": 3, "disagree": 0}, "mean_difference": -0.08, "mean_absolute_difference_as_percent_of_the_mean_size": 2.8, "mean_absolute_difference_in_changes_between_members_as_percent_of_their_mean_size": 35.0}, "r²SCAN-D4 against ωB97M-V": {"on_each_member's_sign": {"agree": 3, "disagree": 0}, "on_each_pair's_order": {"agree": 3, "disagree": 0}, "mean_difference": -0.23, "mean_absolute_difference_as_percent_of_the_mean_size": 8.0, "mean_absolute_difference_in_changes_between_members_as_percent_of_their_mean_size": 35.0}, "B2GP-PLYP-D3(BJ) against ωB97M-V": {"on_each_member's_sign": {"agree": 3, "disagree": 0}, "on_each_pair's_order": {"agree": 3, "disagree": 0}, "mean_difference": -0.06, "mean_absolute_difference_as_percent_of_the_mean_size": 2.1, "mean_absolute_difference_in_changes_between_members_as_percent_of_their_mean_size": 15.0}, "CCSD(T) against ωB97M-V": {"on_each_member's_sign": {"agree": 3, "disagree": 0}, "on_each_pair's_order": {"agree": 3, "disagree": 0}, "mean_difference": 0.0233, "mean_absolute_difference_as_percent_of_the_mean_size": 0.8, "mean_absolute_difference_in_changes_between_members_as_percent_of_their_mean_size": 7.5}}}]}